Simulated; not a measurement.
{"formula": "Mn5Co4Ru", "space_group": "P4/mmm", "property": "optical response and colour of a metal", "method": {"name": "r²SCAN", "program": "dft", "known_error": "In our tests on 21 metals, its reflectance near 633 nm missed the measured one by 4 percentage points in the median, but by 19 to 28 in copper, TiN and AuAl₂, and in an earlier test by 38 in VN."}, "notes": ["The spectrum is that of independent particles, without local fields or spin–orbit coupling. The free electrons' damping isn't calculated, but taken as 0.1 eV. The transitions between bands are smeared by 0.1 eV, and their lifetimes, which would smooth peaks and dips, are left out.", "A reflectance is a flat surface's at normal incidence, and the colour is that of its mirror reflection in daylight. They and ε are means over polarisations. The film is free-standing and has that mean ε, and the sunlight is AM1.5G. The sphere is far smaller than the wavelength, and a value for a range is a mean over photon energy. The dip is the lowest clear local minimum from 390 to 750 nm, and its place is only rough.", "These are the figures of the magnetic order that is given, and can change much with that order. The plasma energy and colour can be far off if the moments are false.", "The lowest plasmon is taken as the first energy at which ε₁ rises through zero with an ε₂ under 2, or under 5 if that zero is sharp. The strongest peak of energy loss can lie far higher. Over 8 eV ε₁ often grazes zero, so the plasmon can be many eV wide, and another zero could have counted. Its energy hasn't been tested against measurement.", "The remaining notes are on the crystal's structure and ground state.", "r²SCAN puts the magnetic metals Cr, Fe and Co too low in energy beside many of their compounds, so one that has been made can seem unstable, most of all where that element is among its competing phases.", "r²SCAN can give a metal moments that are too large, or that the real one lacks, and can choose the wrong order.", "r²SCAN's large moments on Mn made several metals' volumes over 5% too large in our tests."], "values": {"unscreened_plasma_energy_of_free_electrons_eV": 3.94, "least_unscreened_plasma_energy_over_polarisations_eV": 3.47, "polarisation_of_plasmon_and_onset": "across c", "lowest_plasmon_eV": 9.46, "interband_onset_eV": null, "reflectance_percent": {"450 nm": 55, "550 nm": 50, "633 nm": 46, "650 nm": 46}, "permittivity_at_633_nm": {"ε1": 7.3, "ε2": 17}, "dip_in_reflectance": {"wavelength_nm": 650, "reflectance_percent": 46}, "interband_ε2": {"0.5 eV": 81, "0.75 eV": 49, "1 eV": 33, "1.25 eV": 22, "1.5 eV": 18, "2 eV": 18, "3 eV": 24, "5 eV": 7.1}, "colour_CIELAB": {"L*": 76, "a*": -1, "b*": -5, "C*": 5}, "sunlight_absorbed_by_an_opaque_piece_percent": 41, "daylight_through_a_10_nm_film_percent": 21, "width_of_hyperbolic_range_eV": 0.0, "absorption_of_a_small_sphere_in_water_um2_per_um3": {"400 to 700 nm": 9.9, "700 to 1350 nm": 6.3}, "mean_interband_ε2_from_800_to_2500_nm": 36}, "structure": {"cell": {"a": 2.863, "c": 14.515}, "sites": [["Mn", "1a", 0, 0, 0], ["Mn", "2g", 0, 0, 0.1943], ["Mn", "2g", 0, 0, 0.3889], ["Co", "2h", 0.5, 0.5, 0.0969], ["Co", "2h", 0.5, 0.5, 0.293], ["Ru", "1d", 0.5, 0.5, 0.5]], "relaxed_in": "r²SCAN", "starting_structure": "a calculated one from the Alexandria database"}, "ground_state": {"method": "r²SCAN", "program": "dft", "energy_above_hull_meV_per_atom": 57, "magnetic_order": "ferrimagnetic"}, "notes_on_the_results": {"notes": ["The free electrons' plasma energy is 3.94 eV (4.1 across c and 3.5 along c). The plasmon is given for light polarised across c, where the crystal conducts best. That polarisation's ε₁ first rises through zero at 1.66 eV, but with an ε₂ of 17 that is too damped to count as a plasmon. The lowest zero that is sharp, or has little loss, is the plasmon at 9.46 eV.", "Up to 8 eV, the mean ε₂ of the transitions between bands has a local peak of 26 at 2.8 eV. For light polarised across c, the ε₂ of the transitions between bands is already over 1 at 0.3 eV, the lowest energy that is looked at, so no onset is given. A clear window, in which it stays under 1 just above the plasmon, is looked for only where the plasmon lies under 5 eV.", "The absorption of a small sphere of it in water has no strong, clear peak between 0.5 and 5 eV, but rises to 65 μm² per μm³ by 5 eV. The sphere's plasmon needs ε₁ near −3.5 and a small ε₂.", "From 2.87 eV to 3.14 eV, ε₁ is negative for one polarisation and positive for another, and that is the widest of several such stretches. But to count as hyperbolic it has to be larger in size than ε₂ in both, and no such range is 0.05 eV wide. Within that stretch it comes nearest at 2.99 eV, where ε is 2.0 + 24i across c and −2.1 + 25i along c."]}, "run_times": {"this_property": ["r²SCAN single point with independent-particle optics (10 atoms, 784 k-points, 180 bands, k·p interpolation between the k-points, spin-polarised): 3.1 min on 16 vCPUs (Intel Xeon)."]}}